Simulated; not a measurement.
{"formula": "KCo2In9", "space_group": "P6/mmm", "property": "electric field gradients and quadrupole couplings", "method": {"name": "r²SCAN", "program": "dft", "known_error": "In our tests on 74 crystals, none a known magnet or with a U, 83 quadrupole couplings lay typically 10% from the measured ones, but small ones can be far off, and in four salts with nearly degenerate d orbitals Fe's Mössbauer splittings were mostly 1.6 to 3 times too large."}, "notes": ["The gradients are for atoms at rest. Vzz is the tensor's principal value of largest size. A coupling is the size of eQVzz/h, for the isotope's tabulated quadrupole moment Q (Stone, IAEA, INDC(NDS)-0833, 2021). A site's number counts its element's sites in the structure's order.", "Spin–orbit coupling is left out, which can move the gradients at and beside In. In our tests it moved some heavy elements' by next to nothing, and Bi's in Bi₂Se₃ by over half.", "The gradients are those of the magnetic state, whose order, uneven filling of the orbitals or slight distortion can give a site a gradient or an asymmetry that the structure's symmetry forbids. Where it makes a site's atoms differ, the largest is given. An NQR line leaves out the hyperfine field of that order, which would split it.", "The remaining notes are on the crystal's structure and ground state.", "r²SCAN puts the magnetic metals Cr, Fe and Co too low in energy beside many of their compounds, so one that has been made can seem unstable, most of all where that element is among its competing phases."], "caution": "Some of these results are doubtful; see the notes after them.", "structure": {"cell": {"a": 8.751, "c": 4.232}, "sites": [["K", "1a", 0, 0, 0], ["Co", "2c", "1/3", "2/3", 0], ["In", "3f", 0.5, 0, 0], ["In", "6m", 0.2097, 0.4194, 0.5]], "relaxed_in": "r²SCAN", "starting_structure": "a measured one from the Crystallography Open Database"}, "values": {"sites": {"K": {"Vzz_1e21_V_per_m2": -0.19, "asymmetry": 0.0, "isotope": "39K", "quadrupole_coupling_size_MHz": 0.276, "highest_NQR_line_MHz": 0.138}, "Co": {"Vzz_1e21_V_per_m2": 0.55, "asymmetry": 0.0, "isotope": "59Co", "quadrupole_coupling_size_MHz": 5.57, "highest_NQR_line_MHz": 1.19}, "In1": {"Vzz_1e21_V_per_m2": -26.6, "asymmetry": 0.32, "Vzz_axis": "at right angles to c (towards a neighbouring Co)", "isotope": "115In", "quadrupole_coupling_size_MHz": 497, "highest_NQR_line_MHz": 82.1}, "In2": {"Vzz_1e21_V_per_m2": 3.15, "asymmetry": 0.42, "Vzz_axis": "at right angles to c", "isotope": "115In", "quadrupole_coupling_size_MHz": 58.9, "highest_NQR_line_MHz": 9.67}}}, "ground_state": {"method": "r²SCAN", "program": "dft", "energy_above_hull_meV_per_atom": 1, "magnetic_order": "antiferromagnetic"}, "notes_on_the_results": {"notes": ["By Löwdin's projections, In1's p orbital along the axis of Vzz holds 0.87 electrons, and the two across it 0.60 each on average; In2's p orbital along the axis of Vzz holds 0.65 electrons, and the two across it 0.71 each on average. These counts move charge from anions to cations, so they compare only between sites with like neighbours, and to about 0.03 electron. In our tests such counts followed large changes of a gradient, but not always those of about 10%.", "At K and Co, a coarser mesh of k-points may change the gradient by up to a quarter, or by 0.04 × 10²¹ V/m² where it is small.", "The remaining notes are on the crystal's structure and ground state.", "Only some starts reach its moments, and DFT often gives such a metal moments that the real one lacks, so this one's may not be real."]}, "run_times": {"this_property": ["r²SCAN single point with electric field gradients, 2 runs (24 atoms, spin-polarised): 63 s (6×6×6 k-mesh) and 86 s (8×8×8 k-mesh) on 16 vCPUs (AMD EPYC).", "r²SCAN single point (24 atoms, 6×6×6 k-mesh, spin-polarised): 70 s on 16 vCPUs (AMD EPYC).", "Together these used 58 vCPU-minutes."]}}